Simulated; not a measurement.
{"material": "amorphous SiO₂/largely crystalline HfO₂ with an oxide layer of 75% Be and 25% Mg", "family": "dipole layers between amorphous silica and largely crystalline hafnia", "design": {"dopant": "Be", "codopant": "Mg", "share": 25}, "added_cations_1e14_per_cm2": {"Be": 5.44, "Mg": 1.81}, "method": "Learned potentials made this structure. NEP89 quenched the two films, and PET-MAD relaxed them, and then, with every mass set to 25 u, melted the middle of the stack at 5000 K, held it at 3200 K for 4.5 ps, cooled it to 1400 K in 9 ps and then to 100 K, and relaxed it. r²SCAN at 500 eV (PAW, Γ point, dipole correction) then relaxed it for up to 12 steps, towards 0.12 eV/Å. Atoms tagged 0 stayed where the potentials put them, and those tagged 2 moved as one body. The undoped stacks' and crystalline oxides' values were calculated beforehand in the DFT code, with the same PAW files. A threshold shift is the vacuum step of a blank, which is the same stack with a layer of HfO₂, less this stack's.", "check_against_measurements": "This method missed its check: for six elements, differences between mean shifts were 0.32 V off, where 0.25 was allowed and predicting no change gives 0.44. That supports a large change's direction, and not its size. The other quantities are unchecked. No measured shift was compared for Be.", "limits": "There is no silicon channel, gate metal or fixed charge, and the layer was put at the interface by hand. The potentials have no explicit long-range electrostatics. PET-MAD's energies favour large dipoles more than r²SCAN's do, so it probably exaggerates differences between layers. The slab's free faces can set its gap. The melt's height is fixed by an assumed volume for each oxide, which the added thickness mostly repeats.", "note": "This is one small glass. Its step scatters from glass to glass by 0.6 to 1.2 V, depending on the layer, so only the mean of many is a prediction. A state's shares are as the DFT code divides it among the atoms, and another division would give other shares.", "zero_of_the_shifts": "The blank only adds HfO₂ to HfO₂, which should shift nothing, yet its vacuum step lies 0.26 ± 0.05 V from that of the stack with no layer, for an unknown cause. So the zero of these shifts is unsure by about that much, and those from the blank were mostly more negative than the measured ones.", "threshold_shift_of_all_cells_V": {"mean": 0.016, "standard_error": 0.08, "cells": 127, "mean_from_the_stack_with_no_layer": 0.277}, "r2SCAN": {"vacuum_step_hafnia_less_silica_eV": -1.238, "slab_gap_eV": 3.943, "highest_filled_state_shares": {"O": 0.93, "Si": 0.01, "Hf": 0.06, "Mg": 0.0, "Be": 0.0}, "lowest_empty_state_shares": {"O": 0.4, "Si": 0.0, "Hf": 0.6, "Mg": 0.0, "Be": 0.0}, "threshold_shift_V": -0.592, "largest_force_left_eV_per_angstrom": 0.108, "dopants": {"Be": {"effective_coordination_number": 3.06, "oxygen_bond_angstrom": 1.573, "share_of_its_oxygens_on_Si": 0.53, "share_of_its_oxygens_on_Hf": 0.59}, "Mg": {"effective_coordination_number": 4.24, "oxygen_bond_angstrom": 2.058, "share_of_its_oxygens_on_Si": 0.44, "share_of_its_oxygens_on_Hf": 0.67}}, "Si_O_Si_bridges": 38, "oxygens_on_one_Si": 20, "O_O_bonds": 0}, "structure_from_the_learned_potentials": {"cell_angstrom": [10.5, 10.5, 28.0], "elements": "O O Si O O Si O O O O Si Si O Si O O Si Si Si O Si O O O Si Si O O O O Si Si O O O O Si O O O O O Si O Si Si O Si O O O O Si O O O O O O O O Si O Si Si Si O O Si O O O O O Hf O O O O O O Hf Hf Hf Hf O Hf Hf O O O O O O O Hf O Hf O O O O O O Hf O Hf Hf O O Hf O Hf O O O O O Hf Hf Hf O O Hf O O O Hf O O O Hf Hf O O Hf O O O O Hf Hf O O O Mg O Be Mg O O O Be Be Be Be Be O O O", "tags": "1001110011011110011100101001010001101000000101000011000101100111111101012112212121111221111122222121122112221122212211111111222211122122121122221111111111111111", "positions_angstrom": [[10.107, 7.105, 13.828], [4.109, 6.675, 7.568], [1.584, 4.051, 8.091], [1.792, 1.079, 12.275], [7.747, 5.549, 10.875], [1.389, 5.555, 10.758], [2.352, 7.379, 5.815], [8.678, 5.124, 7.708], [1.909, 0.942, 9.629], [9.019, 3.531, 9.815], [1.629, 8.667, 6.535], [8.899, 8.157, 14.202], [4.322, 5.505, 13.893], [1.843, 8.574, 9.759], [7.957, 0.98, 11.599], [1.655, 8.47, 8.162], [7.398, 9.168, 8.624], [5.159, 9.217, 13.456], [7.8, 9.859, 11.745], [10.399, 3.257, 15.988], [3.836, 0.393, 6.393], [2.869, 3.189, 7.623], [8.937, 9.053, 12.669], [0.127, 3.354, 7.927], [3.94, 5.114, 12.365], [7.943, 5.652, 6.344], [7.91, 9.407, 5.524], [9.197, 1.031, 16.686], [6.96, 10.434, 7.704], [1.474, 7.066, 10.222], [5.672, 6.67, 7.988], [6.789, 10.482, 6.083], [5.194, 10.15, 5.843], [0.926, 9.402, 10.879], [1.369, 9.534, 18.677], [5.534, 3.272, 6.749], [9.414, 2.093, 15.359], [0.074, 8.82, 6.047], [6.182, 8.06, 8.683], [6.534, 6.389, 6.656], [7.602, 4.289, 5.472], [2.514, 9.981, 6.141], [3.943, 3.288, 6.394], [6.434, 9.507, 12.522], [9.007, 8.393, 6.25], [5.201, 6.009, 17.704], [3.984, 0.674, 7.998], [2.973, 6.073, 6.562], [8.116, 2.613, 7.375], [3.692, 1.853, 5.639], [8.479, 3.463, 12.274], [1.774, 4.426, 9.682], [9.042, 3.619, 8.223], [3.614, 4.779, 5.74], [7.008, 1.477, 5.439], [2.465, 5.634, 11.966], [8.846, 6.849, 5.697], [10.396, 5.239, 11.347], [5.181, 2.966, 15.21], [8.65, 8.45, 7.848], [5.913, 5.393, 8.956], [3.408, 0.382, 9.477], [4.318, 7.935, 13.026], [8.976, 4.5, 11.123], [7.261, 2.432, 11.844], [6.319, 4.882, 10.426], [5.103, 5.409, 11.341], [6.482, 3.258, 10.611], [7.038, 2.917, 6.209], [7.808, 9.413, 10.175], [1.665, 5.462, 7.313], [4.349, 1.04, 10.637], [0.392, 6.059, 22.555], [6.077, 2.231, 12.931], [2.693, 4.114, 18.497], [8.032, 7.8, 20.546], [5.312, 0.805, 20.741], [1.858, 8.072, 14.136], [8.077, 2.548, 22.5], [6.677, 8.444, 17.2], [0.387, 2.559, 22.56], [3.839, 1.548, 12.442], [3.568, 7.286, 14.806], [10.187, 4.142, 17.745], [2.025, 7.635, 18.212], [0.385, 9.561, 22.561], [6.785, 4.299, 22.128], [5.031, 9.549, 17.112], [6.312, 0.633, 17.195], [2.435, 2.031, 14.501], [3.326, 9.258, 9.866], [5.219, 6.561, 16.197], [8.033, 4.297, 20.542], [8.077, 9.545, 22.506], [5.312, 4.304, 20.738], [1.534, 7.81, 22.132], [0.062, 0.807, 20.744], [2.449, 0.752, 18.436], [2.782, 7.816, 20.545], [9.224, 2.695, 18.908], [1.385, 0.484, 16.585], [8.032, 0.796, 20.548], [5.312, 7.808, 20.74], [0.505, 7.77, 16.998], [3.254, 3.94, 14.825], [0.06, 7.809, 20.745], [4.196, 2.555, 21.027], [6.783, 7.8, 22.131], [3.823, 6.145, 18.633], [3.266, 3.558, 16.704], [1.532, 0.809, 22.135], [8.082, 6.044, 22.501], [9.448, 2.554, 21.029], [6.462, 6.348, 18.661], [5.636, 2.553, 22.555], [2.828, 9.561, 22.505], [2.084, 5.7, 15.043], [3.948, 2.388, 18.91], [7.381, 4.49, 18.613], [10.375, 9.682, 16.976], [8.03, 1.042, 18.332], [6.688, 2.55, 18.623], [5.312, 8.859, 15.085], [5.175, 2.403, 17.19], [2.783, 4.307, 20.542], [2.833, 6.06, 22.496], [2.83, 2.562, 22.504], [9.45, 6.053, 21.029], [9.135, 5.867, 18.943], [3.767, 0.842, 16.707], [1.29, 5.48, 18.14], [9.446, 9.556, 21.032], [6.781, 0.8, 22.132], [7.891, 2.425, 14.943], [5.639, 6.053, 22.552], [4.2, 6.056, 21.023], [9.015, 9.644, 18.621], [0.062, 4.304, 20.744], [9.481, 9.215, 15.265], [3.286, 8.201, 16.759], [1.537, 4.307, 22.13], [4.195, 9.557, 21.03], [5.635, 9.552, 22.558], [2.783, 0.814, 20.548], [3.607, 3.538, 12.674], [0.577, 8.56, 12.666], [4.277, 0.059, 13.576], [6.484, 2.579, 14.428], [7.977, 7.673, 18.551], [10.27, 1.421, 14.159], [4.081, 9.777, 18.868], [7.519, 7.525, 14.639], [0.983, 6.839, 14.577], [1.15, 1.542, 13.633], [2.513, 1.088, 15.754], [1.345, 0.434, 10.934], [6.466, 7.735, 15.744], [1.364, 2.656, 18.481], [8.373, 4.445, 16.996], [5.449, 4.406, 17.662]]}, "structure_after_r2SCAN": {"cell_angstrom": [10.5, 10.5, 28.0], "elements": "O O Si O O Si O O O O Si Si O Si O O Si Si Si O Si O O O Si Si O O O O Si Si O O O O Si O O O O O Si O Si Si O Si O O O O Si O O O O O O O O Si O Si Si Si O O Si O O O O O Hf O O O O O O Hf Hf Hf Hf O Hf Hf O O O O O O O Hf O Hf O O O O O O Hf O Hf Hf O O Hf O Hf O O O O O Hf Hf Hf O O Hf O O O Hf O O O Hf Hf O O Hf O O O O Hf Hf O O O Mg O Be Mg O O O Be Be Be Be Be O O O", "tags": "1001110011011110011100101001010001101000000101000011000101100111111101012112212121111221111122222121122112221122212211111111222211122122121122221111111111111111", "positions_angstrom": [[9.835, 7.219, 13.868], [4.109, 6.675, 7.568], [1.584, 4.051, 8.091], [1.543, 1.261, 12.135], [7.746, 5.59, 10.862], [1.302, 5.62, 10.723], [2.352, 7.379, 5.815], [8.678, 5.124, 7.708], [1.781, 0.949, 9.497], [8.994, 3.538, 9.816], [1.629, 8.667, 6.535], [8.614, 8.257, 14.199], [4.125, 5.681, 13.859], [1.709, 8.626, 9.763], [7.767, 1.046, 11.594], [1.655, 8.47, 8.162], [7.398, 9.168, 8.624], [4.903, 9.368, 13.342], [7.603, 9.935, 11.716], [10.092, 3.471, 15.884], [3.836, 0.393, 6.393], [2.869, 3.189, 7.623], [8.704, 9.129, 12.66], [0.127, 3.354, 7.927], [3.874, 5.276, 12.314], [7.943, 5.652, 6.344], [7.91, 9.407, 5.524], [8.916, 1.233, 16.597], [6.96, 10.434, 7.704], [1.189, 7.136, 10.19], [5.672, 6.67, 7.988], [6.789, 10.482, 6.083], [5.194, 10.15, 5.843], [0.757, 9.492, 10.825], [1.037, 9.751, 18.572], [5.534, 3.272, 6.749], [9.147, 2.277, 15.258], [0.074, 8.82, 6.047], [6.182, 8.06, 8.683], [6.534, 6.389, 6.656], [7.602, 4.289, 5.472], [2.514, 9.981, 6.141], [3.943, 3.288, 6.394], [6.196, 9.591, 12.416], [9.007, 8.393, 6.25], [4.867, 6.218, 17.626], [3.984, 0.674, 7.998], [2.973, 6.073, 6.562], [8.116, 2.613, 7.375], [3.692, 1.853, 5.639], [8.362, 3.494, 12.275], [1.749, 4.483, 9.672], [9.042, 3.619, 8.223], [3.614, 4.779, 5.74], [7.008, 1.477, 5.439], [2.448, 5.848, 11.839], [8.846, 6.849, 5.697], [10.374, 5.182, 11.399], [4.908, 3.165, 15.123], [8.65, 8.45, 7.848], [5.913, 5.393, 8.956], [3.295, 0.415, 9.442], [4.032, 8.105, 12.912], [8.93, 4.496, 11.13], [7.109, 2.506, 11.848], [6.3, 4.948, 10.441], [5.121, 5.525, 11.378], [6.406, 3.325, 10.583], [7.038, 2.917, 6.209], [7.751, 9.469, 10.167], [1.665, 5.462, 7.313], [4.158, 1.164, 10.604], [0.032, 6.274, 22.444], [5.872, 2.361, 12.882], [2.365, 4.328, 18.378], [7.672, 8.015, 20.435], [4.952, 1.019, 20.63], [1.571, 8.261, 14.074], [7.716, 2.763, 22.389], [6.353, 8.645, 17.114], [0.026, 2.774, 22.449], [3.586, 1.718, 12.365], [3.29, 7.47, 14.701], [9.851, 4.372, 17.627], [1.744, 7.872, 18.102], [0.025, 9.776, 22.45], [6.424, 4.514, 22.017], [4.716, 9.748, 16.998], [6.002, 0.828, 17.098], [2.165, 2.212, 14.369], [3.195, 9.311, 9.918], [4.906, 6.762, 16.12], [7.672, 4.512, 20.431], [7.716, 9.76, 22.395], [4.951, 4.519, 20.627], [1.174, 8.025, 22.021], [-0.299, 1.022, 20.633], [2.116, 0.977, 18.325], [2.422, 8.03, 20.434], [8.877, 2.929, 18.787], [1.072, 0.695, 16.468], [7.672, 1.011, 20.437], [4.951, 8.022, 20.629], [0.269, 7.983, 16.838], [2.992, 4.121, 14.724], [-0.301, 8.024, 20.634], [3.836, 2.77, 20.916], [6.422, 8.015, 22.02], [3.488, 6.376, 18.539], [2.935, 3.714, 16.59], [1.172, 1.024, 22.024], [7.721, 6.259, 22.39], [9.087, 2.769, 20.918], [6.129, 6.546, 18.582], [5.275, 2.768, 22.444], [2.467, 9.776, 22.394], [1.84, 5.892, 14.969], [3.611, 2.585, 18.804], [7.048, 4.693, 18.498], [10.072, 9.887, 16.894], [7.709, 1.25, 18.216], [6.36, 2.754, 18.511], [5.049, 9.023, 14.972], [4.854, 2.598, 17.097], [2.423, 4.522, 20.431], [2.472, 6.274, 22.385], [2.47, 2.777, 22.392], [9.089, 6.268, 20.918], [8.802, 6.072, 18.828], [3.456, 1.044, 16.594], [0.97, 5.689, 18.021], [9.085, 9.771, 20.921], [6.421, 1.014, 22.021], [7.621, 2.598, 14.869], [5.279, 6.268, 22.441], [3.839, 6.271, 20.912], [8.69, 9.853, 18.526], [-0.299, 4.519, 20.633], [9.104, 9.371, 15.248], [2.996, 8.427, 16.638], [1.177, 4.522, 22.019], [3.835, 9.772, 20.919], [5.274, 9.767, 22.447], [2.422, 1.028, 20.437], [3.454, 3.714, 12.592], [0.287, 8.633, 12.594], [4.055, 0.227, 13.477], [6.217, 2.755, 14.364], [7.64, 7.876, 18.447], [10.016, 1.597, 14.071], [3.744, 9.969, 18.752], [7.223, 7.625, 14.599], [0.712, 7.045, 14.614], [0.887, 1.705, 13.496], [2.206, 1.305, 15.652], [1.163, 0.53, 10.818], [6.15, 7.91, 15.666], [1.039, 2.874, 18.382], [8.03, 4.672, 16.874], [5.081, 4.611, 17.59]]}, "run_times": ["melt and quench of 2 cells with the learned potential PET-MAD, 64 runs (160 atoms): 1,995 to 9,053 s each on 4 vCPUs (AMD EPYC, Intel Xeon).", "r²SCAN relaxation, 128 runs (160 atoms): 138 to 1,126 s each on 16 vCPUs (AMD EPYC, Intel Xeon).", "HSE06 single point, 4 runs (160 atoms): 583 to 738 s each on 16 vCPUs (Intel Xeon)."]}